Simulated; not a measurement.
{"formula": "Zn2GeF8", "space_group": "C2/m", "property": "lattice thermal conductivity", "of": {"temperature_K": 300}, "method": {"name": "the phonons' Boltzmann equation with three-phonon, four-phonon and isotope scattering, and wave-like tunnelling between branches, on forces from r²SCAN", "program": "The DFT code, phono3py 4.13 and FourPhonon 1.3, with our own scripts for the force constants", "known_error": "In our test of r²SCAN near 300 K on 7 crystals with such strongly damped phonons, it was typically a factor of 1.4 from the measured value, and mostly too low."}, "notes": ["The crystal is taken as perfectly ordered, and any mixing of its elements on one kind of site, as in a solid solution, would usually lower the conductivity, and greatly if their masses differ widely.", "The conductivity is a mean over directions, for the perfect lattice as it is at 0 K, whether or not that survives to this temperature.", "The force constants were fitted to the forces in 128 randomly displaced supercells, with Born charges found by perturbation theory with r²SCAN.", "The strongest bonds set the cubic forces' share, which says little of a loosely held atom.", "The carriers' medians are weighted by the heat that each mode carries, and that of the free path needn't be the product of the other two. These medians follow whichever modes still carry the heat, so more scattering can raise them.", "Branches are counted from the lowest at each wavevector.", "The phonons' mesh has 770 wavevectors, and a listed mode's share of the heat is that of all its equivalent wavevectors together. The modes nearest Γ also stand for the longer waves that the mesh misses, so their shares, and those of the lowest frequencies, depend on the mesh. The four-phonon rates are sampled at random, so the lifetime and share of a mode that is scattered mostly that way can be far off.", "Tunnelling between branches is in the conductivity, and is left out of the shares of the heat and of the medians.", "An element's sites are numbered in the order in which the structure lists them.", "Wavevectors q are in the reciprocal axes of the conventional cell.", "The remaining notes are on the crystal's structure and ground state.", "The gap of a halide in r²SCAN is typically 25 to 35% too narrow, by our tests."], "caution": "Some of these results are doubtful; see the notes after them.", "values": {"conductivity_W_per_m_K": 3.2, "conductivity_by_axis_W_per_m_K": {"a": 2.8, "b": 4.0, "c": 2.9}, "isotopically_pure_conductivity_W_per_m_K": 3.2, "conductivity_in_100_nm_grains_W_per_m_K": 2.6, "conductivity_by_axis_within_one_100_nm_grain_W_per_m_K": {"a": 2.2, "b": 3.2, "c": 2.4}, "frequency_below_which_heat_is_carried_in_100_nm_grains_cm-1": {"50%": 66, "90%": 236}, "percent_of_heat_by_the_lowest_three_branches_in_100_nm_grains": 68, "lattice_thermal_diffusivity_mm2_per_s": 1.1, "isochoric_heat_capacity_MJ_per_m3_K": 3.0, "heat_carriers": {"median_free_path_nm": 14, "median_speed_km_per_s": 2.3, "median_lifetime_ps": 4.4, "percent_of_heat_capacity_that_carries_half_the_heat": 0.94}, "frequency_below_which_heat_is_carried_cm-1": {"50%": 53, "90%": 186}, "percent_of_heat_by_frequency_cm-1": {"0 to 50": 41, "50 to 100": 36, "100 to 150": 9, "150 to 200": 4, "200 to 250": 2, "250 to 300": 2, "300 to 350": 1, "over 350": 4}, "percent_of_heat_by_branch": {"1": 28, "2": 29, "3": 18, "4": 5, "5": 3, "6": 1, "7 to 33": 15}, "modes_that_carry_the_most_heat": [{"branch": 2, "at": "q = (0, 0, 1/11)", "equivalent_wavevectors": 2, "frequency_cm-1": 16, "speed_km_per_s": 2.3, "lifetime_ps": 110, "percent_of_heat": 3.0}, {"branch": 1, "at": "q = (0, 1/7, 0)", "equivalent_wavevectors": 2, "frequency_cm-1": 14, "speed_km_per_s": 2.0, "lifetime_ps": 120, "percent_of_heat": 2.5}, {"branch": 3, "at": "q = (1/5, 0, 0)", "equivalent_wavevectors": 2, "frequency_cm-1": 40, "speed_km_per_s": 5.2, "lifetime_ps": 14, "percent_of_heat": 2.3}, {"branch": 2, "at": "q = (0, 1/7, 0)", "equivalent_wavevectors": 2, "frequency_cm-1": 17, "speed_km_per_s": 2.4, "lifetime_ps": 69, "percent_of_heat": 2.1}, {"branch": 3, "at": "q = (1/5, 1/7, 0)", "equivalent_wavevectors": 4, "frequency_cm-1": 52, "speed_km_per_s": 5.2, "lifetime_ps": 7.8, "percent_of_heat": 2.1}, {"branch": 1, "at": "q = (0, 1/7, 1/11)", "equivalent_wavevectors": 4, "frequency_cm-1": 19, "speed_km_per_s": 2.3, "lifetime_ps": 40, "percent_of_heat": 2.0}, {"branch": 2, "at": "q = (1/5, 0, 0)", "equivalent_wavevectors": 2, "frequency_cm-1": 14, "speed_km_per_s": 2.0, "lifetime_ps": 87, "percent_of_heat": 2.0}, {"branch": 1, "at": "q = (1/5, 1/7, 0)", "equivalent_wavevectors": 4, "frequency_cm-1": 20, "speed_km_per_s": 2.1, "lifetime_ps": 42, "percent_of_heat": 1.8}], "heat_capacity_weighted_anharmonic_linewidth_percent_of_frequency": 5.3, "cubic_forces_at_classical_thermal_displacements_percent_of_harmonic": 17, "four_phonon_percent_of_heat_carrying_phonons_scattering": 18, "tunnelling_percent_of_conductivity": 14}, "structure": {"cell": {"a": 8.918, "b": 6.625, "c": 4.235, "beta": 90.51}, "sites": [["Zn", "4i", 0.3775, 0, 0.7498], ["Ge", "2a", 0, 0, 0], ["F", "4i", 0.1582, 0, 0.737], ["F", "4i", 0.3986, 0, 0.2568], ["F", "8j", 0.0961, 0.1926, 0.223]], "relaxed_in": "r²SCAN", "starting_structure": "a calculated one from the Alexandria database"}, "ground_state": {"method": "r²SCAN", "program": "dft", "energy_above_hull_meV_per_atom": 64, "magnetic_order": "none"}, "notes_on_the_results": {"notes": ["The conductivity would be 21% higher without four-phonon scattering, and unchanged in the relaxation-time approximation.", "Our own correction for the longest sound waves, which phono3py's mesh samples poorly, gives 11% of the conductivity.", "The grains' walls are taken to scatter every phonon. The conductivity in grains includes 0.46 W/(m K) of tunnelling, which was calculated again with the walls' scattering added to the modes' widths. The values by axis within one grain include tunnelling.", "Tunnelling isn't calculated again for the mean values without four-phonon scattering and with one isotope of each element, but is held at 0.46 W/(m K).", "By the fitted force constants, the lowest optical mode at Γ is 70 cm⁻¹, moving the atoms mostly along c, with 56% of its kinetic energy on Zn, 27% on F (18% on F3) and 17% on Ge; and the lowest mode of the waves that double the cell, at the zone-boundary point q = (1, 0, 0), is 41 cm⁻¹, moving the atoms mostly along c, with 47% of its kinetic energy on Zn, 34% on F (20% on F3) and 19% on Ge. A mode can be low because its atoms are heavy, so these shares needn't show which atom is held most loosely.", "At 300 K its phonons are strongly damped. Heat then also shifts their frequencies, which is left out, and can change the value by a third or more.", "A separate calculation of its harmonic spectrum, by frozen waves, found no imaginary mode at its own wavevectors."]}, "run_times": {"this_property": ["Drawing of randomly displaced supercells: 1 s on 4 vCPUs (AMD EPYC).", "r²SCAN single point, 30 runs (55 atoms): from 3 s (2×2×2 k-mesh) to 14 s (12 k-points) on 16 vCPUs, summing to 3.3 min.", "r²SCAN single point, 102 runs: from 9 s (33 atoms, 6 k-points) to 29 s (55 atoms, 6 k-points) on 4 vCPUs (Intel Xeon), summing to 30 min.", "r²SCAN DFPT permittivity and Born charges with their ground state (11 atoms, 80 k-points, further k-points of its own for the field's response): 6 s on 16 vCPUs (AMD EPYC).", "phono3py and FourPhonon, phonon Boltzmann transport with three-phonon scattering and randomly sampled four-phonon processes, after a fit of force constants to given forces (11 atoms, 770 three-phonon q-points): 4.6 min on 16 vCPUs (Intel Xeon).", "Together these used 4.2 vCPU-hours."]}}